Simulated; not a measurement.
{"formula": "C7H8Cl2O4", "space_group": "C2", "property": "band gap", "method": {"name": "HSE06, without phonons or spin–orbit coupling, but for the values that name the coupling", "program": "dft", "known_error": "In our tests on crystals of molecules or rare-gas atoms, HSE06's gap was 2 to 4.6 eV narrower than our G₀W₀'s and 3.8 narrower than one measured band gap, though 0.3 above one edge of absorption."}, "notes": ["Coordinates of k are in the reciprocal axes of the conventional cell."], "structure": {"cell": {"a": 14.15, "b": 8.874, "c": 9.613, "beta": 130.43}, "sites": [["C", "2a", 0, 0, 0], ["C", "2b", 0, 0.303, 0.5], ["C", "4c", 0.005, 0.0556, 0.4243], ["C", "4c", 0.0152, 0.7522, 0.093], ["C", "4c", 0.0966, 0.7045, 0.9269], ["C", "4c", 0.1038, 0.0937, 0.0395], ["C", "4c", 0.1146, 0.3975, 0.5844], ["C", "4c", 0.1351, 0.0074, 0.5053], ["H", "4c", 0.0603, 0.9787, 0.6883], ["H", "4c", 0.0668, 0.172, 0.9272], ["H", "4c", 0.0906, 0.6749, 0.1921], ["H", "4c", 0.1027, 0.4627, 0.4778], ["H", "4c", 0.1279, 0.475, 0.6838], ["H", "4c", 0.1469, 0.1585, 0.164], ["H", "4c", 0.1735, 0.0229, 0.0566], ["H", "4c", 0.1965, 0.3269, 0.6511], ["O", "4c", 0.0228, 0.204, 0.638], ["O", "4c", 0.0515, 0.9003, 0.1535], ["O", "4c", 0.1529, 0.7778, 0.8997], ["O", "4c", 0.2167, 0.0835, 0.5404], ["Cl", "4c", 0.1341, 0.51, 0.9928], ["Cl", "4c", 0.1544, 0.8089, 0.5506]], "relaxed_in": "r²SCAN+rVV10", "starting_structure": "a measured one from the Crystallography Open Database"}, "values": {"band_gap_eV": 5.31, "gap_type": "indirect, but nearly direct", "valence_top_at": "zone-boundary point k = (1, 0, 0)", "conduction_bottom_at": "Γ", "least_direct_gap_eV": 5.34, "least_direct_gap_at": "Γ", "band_gap_with_spin_orbit_eV": 5.31}, "ground_state": {"method": "r²SCAN+rVV10", "program": "dft", "energy_above_hull_meV_per_atom": 270, "band_gap_eV": 4.02, "magnetic_order": "none"}, "notes_on_the_results": {"notes": ["Spin–orbit coupling doesn't change the gap in r²SCAN on this structure, and so is taken not to change HSE06's."]}, "run_times": {"this_property": ["HSE06 single point with band energies (42 atoms, 16 k-points, bands at 3 k-points): 31 s on 16 vCPUs (AMD EPYC).", "r²SCAN single point (42 atoms, 24 k-points): 20 s on 4 vCPUs (AMD EPYC).", "r²SCAN single point (42 atoms, 96 k-points): 20 s on 16 vCPUs (AMD EPYC).", "r²SCAN single point with band energies, 2 runs (42 atoms, 24 k-points): 12 s (bands at 22 k-points) and 21 s (bands at 73 k-points) on 16 vCPUs (AMD EPYC).", "r²SCAN+SOC single point with band energies (42 atoms, 24 k-points, with a search for the band edges over many further k-points): 2.1 min on 16 vCPUs (AMD EPYC).", "Together these used 58 vCPU-minutes.", "Of these, the runs added for a study of the band edges with spin–orbit coupling (methods run: r²SCAN, r²SCAN+SOC) used 50 vCPU-minutes.", "A calculation may also rest on runs that weren't added for it."]}}